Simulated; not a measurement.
{"formula": "LaMn4Al8", "space_group": "I4/mmm", "property": "phonon-limited electrical resistivity", "method": {"name": "An attempt at harmonic phonons and their coupling to each spin's electrons by linear response in PBEsol, without spin–orbit coupling, and then at the Boltzmann equation with the spins held as they came out, whose result our own script scales to the converged plasma energies", "program": "dft"}, "notes": ["Magnons and disorder of the spins are left out. They add to the resistivity and mix the two spins' currents, the more so the nearer the ordering temperature is, which isn't calculated here.", "These numbers are for spins that are held in order, which can itself make directions differ. If the real crystal orders only below 300 K, or not at all, then at 300 K its current isn't polarised, and any disordered moments may scatter more than the phonons do.", "It's in PBEsol since we don't run r²SCAN's linear response on magnets.", "The remaining notes are on the crystal's structure and ground state.", "A non-collinear magnetic order, of which none was calculated, may be lower.", "r²SCAN can give a metal moments that are too large, or that the real one lacks, and can choose the wrong order."], "caution": "Some of these results are doubtful; see the notes after them.", "structure": {"cell": {"a": 9.047, "c": 5.142}, "sites": [["La", "2a", 0, 0, 0], ["Mn", "8f", 0.25, 0.25, 0.25], ["Al", "8i", 0.3462, 0, 0], ["Al", "8j", 0.2736, 0.5, 0]], "relaxed_in": "r²SCAN", "starting_structure": "a calculated one from the Materials Project"}, "values": {"resistivity_300K_microohm_cm": null}, "ground_state": {"method": "r²SCAN", "program": "dft", "energy_above_hull_meV_per_atom": 17, "magnetic_order": "antiferromagnetic"}, "notes_on_the_results": {"notes": ["No value is given. PBEsol loses or turns 44% of its moments, so the response would be of another state than the ground state's. Either state may be the real one.", "The run's numbers follow all the same. They may be far off.", "The DFT code relaxed the crystal again in PBEsol, starting from the ground state's magnetic order, where its volume is 6.6% smaller. The moments within its atoms' spheres are 44% below the ground state's. Linear response gave its harmonic phonons and their coupling to each spin's electrons, on a mesh that stands for a supercell 13 Å wide.", "With the spins held as they came out, the Boltzmann equation gives a perfect crystal 47.2 μΩ cm from phonons at 300 K. The mean free path, weighted by the current, is 6.77 nm.", "Carriers, in PBEsol: those of each spin have a plasma energy of 1.68 eV and 0.24 states per eV per atom, with λ = 0.27 and λ_tr = 0.28. λ_tr counts each collision by how much it turns the current.", "The two spins conduct alike along every direction, so the current isn't polarised.", "By Drude's formula, the resistivity is scaled from the plasma energies on the Fermi surface's mesh to the converged ones. On half as many points along each axis of that mesh, it differs by 4%. For a spin that carries much of the current, the density of states on the mesh for the Fermi surface is 8% above the converged one, so λ is probably about as much too high. The phonons' own mesh wasn't refined. At q = (0.5, 0, 0), q = (0.5, 0, 0.5), q = (0.5, 0.5, 0) and q = (0.5, 0.5, 0.5) in the reciprocal axes of the cell that is given, where a distortion would double the magnetic cell, the phonons are merely interpolated, so an instability there could be missed.", "The remaining notes are on the crystal's structure and ground state.", "Against the structure on which the magnetic orders were first compared, the lowest one's relaxation strains the crystal by up to 1.7% and shifts atoms by up to 0.04 Å."], "on_the_method": {"known_error": "It leaves out magnons and disorder of the spins, and in our tests it gave 0.24 to 0.79 times the measured resistivities of seven magnets that are ordered at 300 K, and Fe's current a polarisation of 21%, against 77% measured in a film (arXiv:2412.20531). Those runs had passed the checks that this one failed."}}, "run_times": {"this_property": ["PBEsol single point (26 atoms, 24 k-points, spin-polarised): 16 s on 4 vCPUs (Intel Xeon).", "PBEsol single point (26 atoms, 250 k-points, spin-polarised): 11 s on 16 vCPUs (AMD EPYC).", "PBEsol relaxation (26 atoms, 80 k-points, spin-polarised, 7 steps): 14 s on 16 vCPUs (AMD EPYC).", "PBEsol DFPT electron–phonon coupling with its ground state and Boltzmann resistivity (26 atoms, 108 k-points, 4-point q-mesh, 2,048-point fine k- and q-mesh, spin-polarised): 76 min on 60 vCPUs (Intel Xeon).", "Together these used 76 vCPU-hours."]}}